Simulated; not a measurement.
{"formula": "Rb4KCd3F12", "space_group": "Im-3m", "property": "magnetic ordering temperature, exchange couplings and magnons", "method": {"name": "r²SCAN linear response, with a classical Monte Carlo", "program": "The DFT code and UppASD 6.0.2", "known_error": "Our tests had too few crystals with such spins to give its error, but a weak ferromagnet's temperature can be over ten times too high."}, "notes": ["These values belong to the calculated collinear order, which may well not be the real one, and another order would have others.", "The spins are turned slightly, with all the electrons free to relax, and the energy is mapped on E = −Σ J e·e over pairs of unit vectors, so a positive J favours parallel spins.", "The response is on a k-mesh of 343 points, with 212 empty bands and a smearing of 0.1 eV.", "The Curie–Weiss temperature is much rougher than an ordering temperature, and can have the wrong sign where couplings compete.", "An element's sites are numbered as they come in the structure.", "The remaining notes are on the crystal's structure and ground state.", "Without a U, r²SCAN can turn an insulating oxide or halide with moments into a metal.", "r²SCAN can give a metal moments that are too large, or that the real one lacks, and can choose the wrong order."], "caution": "Some of these results are doubtful; see the notes after them.", "values": {"curie_temperature_K": null}, "structure": {"cell": {"a": 8.975}, "sites": [["Rb", "8c", 0.25, 0.25, 0.25], ["K", "2a", 0, 0, 0], ["Cd", "6b", 0, 0.5, 0.5], ["F", "12d", 0.25, 0, 0.5], ["F", "12e", 0.2692, 0, 0]], "relaxed_in": "r²SCAN", "starting_structure": "a calculated one from the Alexandria database"}, "ground_state": {"method": "r²SCAN", "program": "dft", "energy_above_hull_meV_per_atom": 16, "magnetic_order": "ferromagnetic", "kind_of_order_is_decided_in_this_method": false}, "notes_on_the_results": {"notes": ["None of the figures below is given as a value, since its spins lie on molecules or small clusters, whose atoms turn together, and the model takes each atom for a spin of its own.", "An oxide or a halide without a gap is often a false metal, whose couplings can be far from the real crystal's.", "In this calculation it is a metal. Its spins are Cd 0.06, F1 0.04 and F2 0.09 μB, as the DFT code shares out the whole cell's spin among its atoms, which gives them much of what they induce around them.", "The chief couplings in meV, each with the first atom's number of such neighbours: Cd–F2 +14.0 (2 at 2.07 Å); Cd–F1 +4.1 (4 at 2.24 Å); F1–F2 +1.4 (4 at 3.05 Å); F1–F1 −0.7 (4 at 3.17 Å); F2–F2 −0.01 (4 at 3.42 Å), +5.1 (1 at 4.14 Å); Cd–Cd +2.0 (4 at 4.49 Å). They are chosen by strength, number and nearness, and the strongest left out is F1–F1 +1.7 (2 at 4.49 Å).", "All of one atom's couplings add up to: Cd +56.1, F1 +14.7, F2 +27.9 meV. The model fades them out between 7 and 14 Å, and each sum is of the faded ones, though the chief couplings are given whole.", "In the model this order is stable against every small turn, so no spiral, canting or other order lies lower.", "In a classical Monte Carlo (UppASD) it orders at 62 K, against 132 K in mean field. Moments this small change their size as they turn, which the model leaves out, so the temperatures may be wrong by a factor of two or more. The Curie–Weiss temperature is +107 K.", "Magnons, by UppASD's linear spin-wave theory without anisotropy: their band is 2200 meV wide, and the stiffness D of ħω = Dq² is 978 meV Å². That is an exchange stiffness A of 1.1 pJ/m. The higher magnons would be broadened by the electrons' spin flips. The model holds these small moments at a fixed size, so its magnons may be far off.", "The remaining notes are on the crystal's structure and ground state.", "The ground state's Fermi level lies about 0.2 eV below a gap of about 4.8 eV, with 1 hole between them for every 20 atoms. A functional without exact exchange, or a high symmetry, can spread out a carrier that the real crystal traps."]}, "run_times": {"this_property": ["r²SCAN single point (20 atoms, 4×4×4 k-mesh, spin-polarised, light settings): 36 s on 4 vCPUs (Intel Xeon).", "r²SCAN single point with exchange couplings (20 atoms, 7×7×7 k-mesh, spin-polarised): 75 min on 16 vCPUs (Intel Xeon).", "UppASD, classical Heisenberg Monte Carlo temperature scan with the model's ground state and spin waves (15 spins and 3,561 couplings per cell, supercells of some thousands of spins): 40 s on 16 vCPUs (AMD EPYC).", "Together these used 20 vCPU-hours."]}}